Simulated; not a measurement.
{"formula": "Rb2PrCl5", "space_group": "Pnma", "property": "dielectric response", "method": {"name": "r²SCAN perturbation theory for the field, and r²SCAN+rVV10 finite displacements for the vibrations, at 0 K", "program": "our DFT code", "known_error": "In our tests against measurements, in r²SCAN, electronic permittivities of main-group and closed-shell compounds were typically 4% too high (65 crystals), and static ones under 20 were 4% off (85, mostly measured at room temperature), but no tested crystal had 4f in the core without being an oxide."}, "notes": ["The indices and the reflectance, at normal incidence, hold well below the gap and above the vibrations, and the polarisability is by Clausius and Mossotti's relation. A single permittivity is a mean over directions, and the single index and the reflectance follow from the mean electronic permittivity. The principal indices are listed lowest first, and the birefringence is their spread.", "Tensors have x along a and y in the plane of a and b, and a Born tensor is that of the atom at its site's listed position, with a row for each direction of the field. An element's sites are numbered in the structure's order.", "The listed frequencies are harmonic, at Γ and transverse, with each degenerate set given once. Stability away from Γ wasn't calculated.", "The remaining notes are on the crystal's structure and ground state.", "Pr is calculated as trivalent, with its 4f electrons held in the core, so their moment and levels are left out. Its PAW file is pslibrary's, regenerated with an added f projector that was set by agreement with VASP.", "The gap in r²SCAN+rVV10 is usually too narrow, but the 4f levels that are left out, above all Pr's and Tb's, can really lie inside a wide gap, and make the real one narrower still."], "structure": {"cell": {"a": 12.927, "b": 8.947, "c": 8.111}, "sites": [["Rb", "8d", 0.1705, 0.0076, 0.0613], ["Pr", "4c", 0.0065, 0.25, 0.5749], ["Cl", "4c", 0.0081, 0.25, 0.9198], ["Cl", "4c", 0.183, 0.25, 0.3796], ["Cl", "4c", 0.2962, 0.25, 0.8438], ["Cl", "8d", 0.0723, 0.5438, 0.6686]], "relaxed_in": "r²SCAN+rVV10", "starting_structure": "a calculated one from the Materials Project"}, "values": {"static_permittivity": 6.25, "electronic_permittivity": 2.85, "ionic_permittivity": 3.4, "refractive_index": 1.69, "principal_refractive_indices": [1.674, 1.681, 1.706], "birefringence": 0.032, "reflectance_below_the_gap": 0.065, "electronic_polarisability_Å3_per_formula_unit": 21.3, "static_permittivity_tensor": [[6.25, 0, 0], [0, 6.61, 0], [0, 0, 5.88]], "electronic_permittivity_tensor": [[2.8, 0, 0], [0, 2.91, 0], [0, 0, 2.83]], "born_charges_e": [{"site": "Rb", "mean": 1.23, "tensor": [[1.26, 0.02, -0.07], [0, 1.21, -0.05], [-0.01, -0.12, 1.22]]}, {"site": "Pr", "mean": 3.62, "tensor": [[3.39, 0, -0.24], [0, 4.01, 0], [-0.29, 0, 3.45]]}, {"site": "Cl1", "mean": -1.2, "tensor": [[-0.94, 0, -0.08], [0, -0.98, 0], [-0.07, 0, -1.67]]}, {"site": "Cl2", "mean": -1.2, "tensor": [[-1.45, 0, 0.42], [0, -0.98, 0], [0.39, 0, -1.18]]}, {"site": "Cl3", "mean": -1.22, "tensor": [[-1.73, 0, -0.18], [0, -0.98, 0], [-0.26, 0, -0.95]]}, {"site": "Cl4", "mean": -1.23, "tensor": [[-0.89, -0.02, -0.2], [-0.01, -1.75, 0.25], [-0.21, 0.21, -1.05]]}], "infrared_active_frequencies_cm-1": [38, 39, 50, 63, 66, 68, 68, 72, 79, 90, 96, 107, 116, 118, 124, 126, 129, 137, 138, 143, 145, 157, 158, 165, 176, 182, 196, 197, 198, 207, 212, 222, 241, 245, 248], "permittivity_that_each_adds": [0.08, 0.04, 0.0, 0.2, 0.02, 0.27, 0.0, 0.0, 0.11, 0.07, 0.09, 0.04, 0.0, 0.09, 0.13, 0.01, 0.29, 0.21, 0.09, 0.01, 0.19, 0.04, 0.09, 0.36, 0.06, 0.01, 0.19, 0.0, 0.26, 0.01, 0.3, 0.1, 0.01, 0.0, 0.0], "other_optical_frequencies_cm-1": [35, 43, 47, 53, 54, 56, 57, 58, 64, 69, 70, 71, 74, 77, 79, 81, 82, 85, 89, 90, 91, 92, 94, 95, 102, 103, 112, 117, 122, 122, 122, 130, 132, 138, 139, 140, 140, 151, 152, 156, 164, 164, 167, 176, 183, 193, 194, 196, 199, 206, 213, 214, 214, 217, 220, 222, 233, 237], "highest_polar_longitudinal_frequency_cm-1": 257}, "ground_state": {"method": "r²SCAN+rVV10", "program": "our DFT code", "energy_above_hull_meV_per_atom": 0, "magnetic_order_without_4f_moments": "none"}, "notes_on_the_results": {"notes": ["Of the 3.40 that the ions add to the mean permittivity, 0.36 comes from the vibration at 165 cm⁻¹ (kinetic energy 83% Cl and 14% Pr), 0.30 from that at 212 cm⁻¹ (70% Cl and 29% Pr) and 0.29 from that at 129 cm⁻¹ (83% Cl and 17% Rb). The lowest vibration that adds 0.1 or more is at 63 cm⁻¹ (62% Rb, 23% Cl and 16% Pr), and adds 0.20. The polar vibrations' mean frequency, weighted by what each adds and taken over inverse squares, is 108 cm⁻¹. That leaves out those under 39 cm⁻¹, which together add only 0.08.", "The lowest optical vibration's kinetic energy is 68% Rb and 31% Cl, and the highest one's 95% Cl.", "The structure's symmetry forbids piezoelectricity."]}, "run_times": {"this_property": ["Our DFT code, r²SCAN+rVV10 finite-difference Γ-point phonons with their ground state (32 atoms, 12 k-points): 33 min on 16 vCPUs (AMD EPYC).", "Our DFT code, r²SCAN DFPT permittivity and Born charges with their ground state (32 atoms, 12 k-points, 48-point k-mesh for the field's response in a reduced basis): 6.1 min on 16 vCPUs (AMD EPYC).", "Together these used 11 vCPU-hours."]}}